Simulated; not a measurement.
{"formula": "Hf4CrZn3", "space_group": "P4/mmm", "property": "orbital make-up of the electronic states", "method": {"name": "r²SCAN, with Löwdin's projections of the states", "program": "our DFT code", "known_error": "In our tests on 61 crystals, our DFT code and VASP agreed within 0.05 eV on a centre and 1 point on a share nine times in ten, but another choice of orbitals often changes a share by 10 to 60% of itself, and typically moves a centre by 0.1 eV, or by 0.3 for an early metal's d and 0.7 for a metal's p."}, "notes": ["Our DFT code projects the states on free atoms' orbitals, made orthogonal by Löwdin's method, and our own script averages over energy, so counts and shares are approximate.", "A shell's centre is the mean energy of the middle 80% of its filled states, over all its element's atoms, and its marks are the means around their 10% and 90% points. Its count includes its share of the bonds, so a formally empty shell has one too.", "In our tests against measurement (in arXiv:1505.05245 and arXiv:2007.11150), r²SCAN put the d states of Zn and Cd 1.6 to 3.2 eV too high.", "Energies are from the Fermi level, and states are counted down to −17 eV. A shell may have gaps between its marks, so its centre is a mean and needn't be a level. Weight in a distant band can pull a mark far out, and the centre too.", "Densities of states are of both spins, and are converged to about 5%, except beside narrow peaks and in dips. Those at the Fermi level are averaged over about 0.1 eV, so beside a steep edge they take in its tail.", "The rest of the states lies in shells that aren't named, such as most elements' outer s, or in no orbital, as between the atoms. Most metals' empty p shells aren't projected on, so their neighbours' counts and shares take in part of that weight.", "These states are calculated without spin–orbit coupling, which would split Hf 5d.", "The remaining notes are on the crystal's structure and ground state.", "r²SCAN puts the magnetic metals Cr, Fe and Co too low in energy beside many of their compounds, so one that has been made can seem unstable, most of all where that element is among its competing phases.", "r²SCAN can give a metal moments that are too large, or that the real one lacks, and can choose the wrong order."], "caution": "The crystal's structure or ground state is in some doubt; see the notes after the results.", "structure": {"cell": {"a": 3.253, "c": 13.279}, "sites": [["Hf", "2g", 0, 0, 0.1215], ["Hf", "2g", 0, 0, 0.3743], ["Cr", "1c", 0.5, 0.5, 0], ["Zn", "1d", 0.5, 0.5, 0.5], ["Zn", "2h", 0.5, 0.5, 0.2493]], "relaxed_in": "r²SCAN", "starting_structure": "a calculated one from the Alexandria database"}, "values": {"filled_shells": {"Hf 5d": {"electrons_per_atom": 3.4, "centre_eV": -2.0, "lower_mark_eV": -5.2, "upper_mark_eV": -0.5}, "Cr 3d": {"electrons_per_atom": 5.1, "centre_eV": -1.79, "lower_mark_eV": -3.0, "upper_mark_eV": -0.5}, "Zn 3d": {"electrons_per_atom": 9.9, "centre_eV": -7.41, "lower_mark_eV": -7.6, "upper_mark_eV": -7.2}}, "states_at_the_fermi_level_per_eV_per_atom": 0.49, "mean_states_per_eV_per_atom_in_ranges_from_the_fermi_level": {"−1.5 to 0 eV": 0.78, "−0.3 to 0 eV": 0.49, "0 to 0.3 eV": 0.51, "0 to 1.5 eV": 0.67}, "shares_at_the_fermi_level_percent": {"Hf 5d": 61, "Cr 3d": 23, "Zn 3d": 1, "the rest": 15}, "states_at_the_fermi_level_per_eV_per_atom_of_its_element": {"Hf 5d": 0.6, "Cr 3d": 0.9, "Zn 3d": 0.01}}, "ground_state": {"method": "r²SCAN", "program": "our DFT code", "energy_above_hull_meV_per_atom": 47, "magnetic_order": "ferromagnetic", "kind_of_order_is_decided_in_this_method": false}, "notes_on_the_results": {"notes": ["Within 1.5 eV of the Fermi level the density of states, per eV and atom and averaged over about 0.1 eV, is highest (1.15) at −0.70 eV. It stays above half of that from −2.68 to −0.23 eV, which reaches beyond those 1.5 eV. Within 1.5 eV of the Fermi level it is lowest (0.37) at +0.45 eV.", "The remaining notes are on the crystal's structure and ground state.", "The magnetic order is undecided, since the lowest states are too close to rank with confidence."]}, "run_times": {"this_property": ["Our DFT code, r²SCAN single point with density of states (8 atoms, 363 k-points, 2,000-point k-mesh for the density of states, spin-polarised): 54 s on 16 vCPUs (Intel Xeon)."]}}